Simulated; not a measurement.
{"material": "amorphous Al₅₆Si₄₄ oxynitride with 50% N", "nominal_atomic_percent": {"Al": 23.57, "N": 28.96, "O": 28.96, "Si": 18.52}, "how_its_cells_were_made": "The learned potential PET-MAD-S 1.6 cooled 6 melts of about 101 atoms (starting temperature 3800 to 4200 K) at 83 to 92 K/ps, with its pressure corrected to DFT's, to 45% of their starting temperature, and then to 300 K in a few ps. VASP, in r²SCAN+rVV10 without spin, then relaxed each glass's atoms and volume at 0 K. Springs kept the hot anions from pairing. So fast a quench leaves more disorder than a real glass has, and the composition may really crystallise or unmix.", "cell": "Number 2 of 6. One cell's values scatter about the glass's.", "atoms_in_the_cell": {"Al": 24, "N": 30, "O": 29, "Si": 19}, "structure": {"method": "A learned potential's quench, last relaxed in r²SCAN+rVV10 by our DFT code.", "cubic_cell_side_angstrom": 10.322, "positions_angstrom": {"Al": [[8.67, 2.11, 3.54], [1.13, 5.21, 7.81], [6.73, 3.06, 6.65], [2.23, 1.91, 7.73], [3.9, 6.85, 0.5], [2.13, 1.83, 1.01], [6.21, 8.37, 2.04], [9.17, 6.2, 9.04], [5.33, 8.97, 9.12], [7.0, 8.37, 6.75], [1.1, 8.5, 3.85], [1.15, 5.85, 0.83], [6.5, 0.57, 4.39], [7.69, 1.34, 8.72], [3.86, 4.36, 6.45], [4.06, 7.34, 6.87], [1.99, 6.28, 5.14], [6.29, 5.55, 1.89], [2.63, 9.36, 8.56], [9.42, 2.87, 7.27], [8.67, 5.71, 5.97], [4.57, 0.28, 5.99], [4.04, 7.47, 3.55], [5.08, 2.92, 4.29]], "N": [[4.96, 3.83, 2.46], [0.86, 3.21, 7.83], [2.33, 3.09, 2.35], [8.55, 0.51, 4.57], [4.6, 0.98, 4.13], [10.13, 5.85, 2.03], [5.6, 4.27, 5.8], [2.69, 5.82, 6.88], [7.52, 5.42, 8.89], [8.41, 0.39, 10.09], [8.88, 8.77, 6.56], [1.23, 4.81, 4.41], [0.37, 5.09, 9.6], [9.06, 7.92, 9.77], [0.47, 2.16, 0.33], [7.14, 4.01, 0.99], [4.53, 6.8, 5.15], [0.99, 8.52, 8.29], [9.72, 8.52, 3.08], [2.93, 5.39, 0.9], [8.52, 1.33, 7.1], [3.38, 0.56, 1.43], [6.87, 2.34, 3.51], [2.15, 10.01, 3.88], [8.83, 3.04, 9.1], [9.92, 6.27, 7.27], [3.88, 2.8, 0.04], [9.11, 6.04, 4.28], [6.36, 2.82, 8.66], [5.62, 7.44, 7.94]], "O": [[4.82, 4.9, 8.48], [6.44, 8.78, 0.3], [2.32, 7.24, 3.57], [6.5, 5.55, 3.65], [3.75, 9.13, 7.12], [0.47, 9.85, 0.48], [7.13, 9.62, 2.93], [0.46, 0.15, 6.03], [1.01, 7.8, 5.57], [4.57, 9.03, 2.91], [1.37, 7.53, 0.43], [8.36, 3.94, 6.33], [3.39, 3.48, 4.91], [3.72, 8.29, 9.72], [9.28, 0.84, 2.23], [5.85, 1.64, 6.08], [6.07, 9.5, 5.66], [2.84, 1.03, 6.25], [4.89, 0.36, 9.36], [5.98, 1.49, 1.13], [5.55, 6.21, 0.09], [3.68, 2.98, 7.66], [4.94, 6.94, 2.12], [1.14, 2.14, 4.62], [2.28, 0.7, 8.93], [9.63, 3.43, 3.24], [7.12, 6.62, 6.0], [7.55, 7.09, 2.04], [7.0, 9.51, 8.37]], "Si": [[0.38, 8.47, 9.91], [1.68, 0.71, 5.13], [5.97, 6.06, 8.86], [6.32, 2.87, 1.97], [9.04, 6.93, 2.81], [3.55, 3.95, 1.51], [8.74, 9.85, 3.18], [9.79, 0.81, 0.6], [10.12, 4.94, 3.48], [9.12, 0.09, 6.14], [2.01, 3.39, 3.98], [3.65, 0.09, 3.05], [4.57, 1.16, 0.4], [7.87, 9.14, 9.78], [5.94, 5.81, 5.1], [7.47, 3.89, 9.65], [0.11, 3.37, 9.52], [4.7, 3.31, 8.91], [0.03, 7.96, 6.95]]}}, "density": {"method": "The volume that VASP's r²SCAN+rVV10 gave after the learned potential's quench.", "known_error": "It was 4% from the measured density (root mean square) in 45 oxide glasses and dense films.", "g_per_cm3": 3.12}, "thermal_conductivity": {"method": "Calculated by the harmonic theory of Allen and Feldman, in r²SCAN+rVV10 without spin, by our plane-wave PAW DFT code. That relaxed the cell's atoms again at its volume, to 0.003 eV/Å, and found its force constants by perturbation theory, at 500 eV and Γ. They were interpolated to 4×4×4 wavevectors, with the long-ranged forces of the Born charges. A mode's diffusivity sums its couplings to the others by the heat flux, and we gave that sum's delta function a Gaussian's standard deviation of 1.6 meV, which is four spacings of the lower half of the modes. The modes have Bose–Einstein statistics, and the structure is frozen at every temperature. Anharmonicity, the long free paths of sound waves, any electrons' heat and a film's interfaces are left out.", "known_error": "It usually reads low, and it failed its check on films. For about 55 bulk oxide glasses at room temperature, it gave a median 0.8 of the measured value, and 0.65 to 1.1 for eight in ten. About a quarter of those were measured as diffusivities, which we multiplied by our own heat capacities. For 19 oxide and nitride films the median was 0.8 too, but that range was 0.5 to 1.6, and it predicted the changes between one laboratory's films no better than assuming none. In–Zn and In–Ga–Zn oxides read 0.45 to 0.75, and no oxide of Hf or Zr could be checked. Other temperatures are nearly unchecked, and the cold values can be much lower still, as Si₃N₄'s was at 100 K.", "cautions": ["Some of these results are doubtful; see the notes after them."], "at_300_k_w_per_m_k": 1.41, "along_x_y_and_z_at_300_k_w_per_m_k": [1.45, 1.56, 1.2], "by_temperature_w_per_m_k": {"100 K": 0.527, "150 K": 0.849, "200 K": 1.09, "250 K": 1.27, "300 K": 1.41, "400 K": 1.58, "500 K": 1.68, "600 K": 1.75}, "notes_on_the_results": {"cautions": ["In this cell, halving or doubling the Gaussian changes the value at 100 K by 10%."]}}, "dielectric_response": {"method": "Perturbation theory in r²SCAN+rVV10 by our DFT code, on a shifted 2×2×2 mesh, with the ions' part from the harmonic modes at Γ. One soft mode can dominate that part in a cell.", "known_error": "These weren't themselves checked against measurements. In 356 oxide cells both constants were a median 2% above those of a method in VASP, whose static constant erred by about 25% against measured oxides. That one was 1.6 to 1.8 times too high for five of nine films with much La or Zr, and only 0.4 to 0.6 of the four highest measured constants, those of Nb₂O₅, SrTa₂O₆, LaLuO₃ and a bismuth borate.", "electronic_dielectric_constant": 3.49, "static_dielectric_constant": 9.82, "mean_born_charges_e": {"Al": 2.85, "N": -2.31, "O": -2.01, "Si": 3.11}}, "run_times": ["r²SCAN+rVV10 relaxation, perturbation theory with a field and Allen–Feldman sums in our DFT code (102 atoms): 355 s on 16 vCPUs (AMD EPYC)."]}